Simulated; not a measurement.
{"formula": "Sr3Au2Ge2", "space_group": "C2/m", "property": "plasma frequency and Fermi velocity", "method": {"name": "r²SCAN", "program": "The DFT code and BoltzTraP2 26.3.1", "known_error": "In our tests on 28 metals, its plasma frequencies missed the measured ones by 13% in the median and were mostly too high, most of all in the magnets Fe and FeSn, at 1.7 and 2.6 times the measured."}, "notes": ["BoltzTraP2 interpolated the bands from 741 irreducible k-points. The sums over the Fermi surface are at 300 K, without spin–orbit coupling. The plasma frequency is Drude's, unscreened. All electrons are taken to have one mean free path λ, which isn't calculated. Correlations that make electrons heavier are left out."], "values": {"plasma_frequency_eV": 2.82, "rms_fermi_velocity_1e5_m_per_s": 4.49, "resistivity_times_mean_free_path_1e-16_ohm_m2": 29.1, "lowest_plasma_frequency_eV": 1.63, "highest_plasma_frequency_eV": 3.83, "resistivity_times_mean_free_path_along_best_axis_1e-16_ohm_m2": 15.9, "resistivity_times_mean_free_path_along_worst_axis_1e-16_ohm_m2": 78.8}, "structure": {"cell": {"a": 11.362, "b": 4.689, "c": 7.79, "beta": 109.88}, "sites": [["Sr", "2a", 0, 0, 0], ["Sr", "4i", 0.1781, 0, 0.6437], ["Au", "4i", 0.3196, 0, 0.0805], ["Ge", "4i", 0.4676, 0, 0.6417]], "relaxed_in": "r²SCAN", "starting_structure": "a calculated one from the Alexandria database"}, "ground_state": {"method": "r²SCAN", "program": "dft", "energy_above_hull_meV_per_atom": 30, "magnetic_order": "none"}, "notes_on_the_results": {"notes": ["The plasma frequency is 3.83 eV along b, 2.56 at 9° from the normal to the ab plane and 1.63 at 9° from a, with a root mean square of 2.82. On their own k-mesh, these sums have 0.42 states per eV and atom at the Fermi level.", "The resistivity times λ is 15.9 × 10⁻¹⁶ Ω m² along b, 36.2 at 11° from the normal to the ab plane and 78.8 at 11° from a, with a harmonic mean of 29.1."]}, "run_times": {"this_property": ["r²SCAN single point with band energies, 5 runs (7 atoms, 240 k-points): from 7 s (bands at 113 k-points) to 21 s (bands at 320 k-points) on 16 vCPUs (AMD EPYC), summing to 80 s.", "BoltzTraP2, band interpolation and Boltzmann transport, 3 runs (7 atoms, 3 bands): from 3 s (113 irreducible k-points) to 5 s (741 irreducible k-points) on 4 vCPUs (AMD EPYC), summing to 11 s.", "Together these used 22 vCPU-minutes."]}}